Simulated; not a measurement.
{"material": "amorphous SiO₂/largely crystalline HfO₂ with an oxide layer of 50% La and 50% Na", "family": "dipole layers between amorphous silica and largely crystalline hafnia", "design": {"dopant": "Na", "codopant": "La", "share": 50}, "added_cations_1e14_per_cm2": {"La": 3.63, "Na": 3.63}, "method": "Learned potentials made this structure. NEP89 quenched the two films, and PET-MAD relaxed them, and then, with every mass set to 25 u, melted the middle of the stack at 5000 K, held it at 3200 K for 4.5 ps, cooled it to 1400 K in 9 ps and then to 100 K, and relaxed it. r²SCAN at 500 eV (PAW, Γ point, dipole correction) then relaxed it for up to 12 steps, towards 0.12 eV/Å. Atoms tagged 0 stayed where the potentials put them, and those tagged 2 moved as one body. The undoped stacks' and crystalline oxides' values were calculated beforehand in the DFT code, with the same PAW files. A threshold shift is the vacuum step of a blank, which is the same stack with a layer of HfO₂, less this stack's.", "check_against_measurements": "This method missed its check: for six elements, differences between mean shifts were 0.32 V off, where 0.25 was allowed and predicting no change gives 0.44. That supports a large change's direction, and not its size. The other quantities are unchecked. No measured shift was compared for Na.", "limits": "There is no silicon channel, gate metal or fixed charge, and the layer was put at the interface by hand. The potentials have no explicit long-range electrostatics. PET-MAD's energies favour large dipoles more than r²SCAN's do, so it probably exaggerates differences between layers. The slab's free faces can set its gap. The melt's height is fixed by an assumed volume for each oxide, which the added thickness mostly repeats.", "note": "This is one small glass. Its step scatters from glass to glass by 0.6 to 1.2 V, depending on the layer, so only the mean of many is a prediction. A state's shares are as the DFT code divides it among the atoms, and another division would give other shares.", "zero_of_the_shifts": "The blank only adds HfO₂ to HfO₂, which should shift nothing, yet its vacuum step lies 0.26 ± 0.05 V from that of the stack with no layer, for an unknown cause. So the zero of these shifts is unsure by about that much, and those from the blank were mostly more negative than the measured ones.", "threshold_shift_of_all_cells_V": {"mean": -1.167, "standard_error": 0.083, "cells": 125, "mean_from_the_stack_with_no_layer": -0.897}, "r2SCAN": {"vacuum_step_hafnia_less_silica_eV": -0.589, "slab_gap_eV": 3.939, "highest_filled_state_shares": {"O": 0.95, "Si": 0.0, "Hf": 0.05, "La": 0.0, "Na": 0.0}, "lowest_empty_state_shares": {"O": 0.07, "Si": 0.01, "Hf": 0.01, "La": 0.91, "Na": 0.0}, "threshold_shift_V": -0.873, "largest_force_left_eV_per_angstrom": 0.219, "dopants": {"La": {"effective_coordination_number": 4.98, "oxygen_bond_angstrom": 2.395, "share_of_its_oxygens_on_Si": 0.72, "share_of_its_oxygens_on_Hf": 0.44}, "Na": {"effective_coordination_number": 4.52, "oxygen_bond_angstrom": 2.436, "share_of_its_oxygens_on_Si": 0.32, "share_of_its_oxygens_on_Hf": 0.79}}, "Si_O_Si_bridges": 40, "oxygens_on_one_Si": 16, "O_O_bonds": 0}, "structure_from_the_learned_potentials": {"cell_angstrom": [10.5, 10.5, 29.0], "elements": "O Si O O O O O O O O O O O Si Si Si O O Si Si O O O O Si Si O Si Si O Si O Si O O O O Si O Si Si O O O Si O O O O O Si O O O O O O O Si O Si O Si O O Si Si Si Si O O O Hf O O Hf Hf O O O O O O O O O O O O Hf O O O Hf O Hf O O O O O O Hf O Hf O O Hf Hf Hf O O Hf O O O Hf Hf O O O O Hf O Hf Hf O Hf O Hf O Hf O O Hf Hf O O O Hf O O O Hf O La Na La O O La O O Na Na O O La Na O", "tags": "0110011100010000110011011111000110010011100000101001011000011110001100111112112222211121222111121121222111221121222211221121212211222112221112121111111111111111", "positions_angstrom": [[9.02, 7.674, 6.175], [2.11, 6.488, 14.886], [0.773, 6.759, 10.7], [6.569, 7.898, 8.785], [5.704, 0.952, 7.826], [3.352, 6.715, 10.858], [7.824, 5.876, 12.573], [2.655, 1.916, 9.39], [7.184, 9.766, 6.237], [5.627, 4.313, 5.609], [6.888, 3.154, 7.493], [0.965, 2.72, 11.077], [9.786, 10.264, 6.134], [10.114, 6.482, 6.513], [3.222, 9.884, 6.455], [6.782, 3.162, 5.865], [1.777, 8.009, 15.29], [2.252, 6.567, 13.228], [4.653, 4.762, 6.874], [9.652, 3.538, 6.149], [6.016, 6.392, 10.678], [0.484, 0.168, 14.936], [3.261, 10.345, 8.007], [5.633, 2.515, 9.917], [7.136, 7.046, 11.719], [2.071, 6.298, 9.91], [1.949, 10.087, 10.449], [1.662, 1.131, 14.329], [9.175, 4.836, 8.771], [6.327, 1.685, 5.375], [5.993, 0.391, 6.302], [7.683, 10.119, 10.384], [2.902, 10.336, 11.806], [0.166, 2.249, 6.008], [3.303, 5.57, 6.45], [10.061, 4.193, 12.834], [5.41, 5.811, 7.84], [2.508, 6.942, 6.867], [4.21, 0.708, 11.44], [4.858, 2.231, 11.337], [7.761, 8.775, 9.503], [2.224, 7.022, 8.459], [3.272, 8.268, 6.374], [9.987, 6.098, 8.105], [8.67, 9.215, 6.665], [1.891, 0.118, 5.834], [8.306, 7.675, 10.654], [4.352, 3.371, 7.711], [7.979, 10.369, 14.424], [10.084, 5.055, 5.702], [0.534, 0.724, 6.537], [9.676, 4.386, 10.234], [1.067, 7.062, 6.155], [1.861, 0.638, 12.76], [5.715, 2.592, 12.62], [8.748, 9.251, 8.287], [8.274, 3.358, 5.293], [9.363, 3.619, 7.732], [5.638, 2.512, 8.299], [3.564, 3.275, 11.388], [8.045, 8.818, 13.893], [4.783, 6.835, 13.215], [10.033, 3.372, 11.452], [4.597, 10.316, 5.735], [0.81, 0.624, 8.166], [6.348, 6.304, 9.04], [2.325, 3.196, 10.328], [3.507, 7.269, 12.37], [2.168, 0.381, 9.056], [7.698, 5.417, 9.035], [6.9, 8.381, 12.721], [2.147, 4.656, 9.661], [4.188, 4.967, 17.208], [7.212, 8.659, 19.97], [5.997, 6.061, 16.98], [1.941, 0.754, 23.274], [1.981, 7.241, 19.592], [0.819, 5.75, 19.121], [3.69, 7.153, 23.706], [3.69, 9.96, 23.646], [7.189, 9.962, 23.654], [7.192, 1.904, 23.705], [3.691, 4.711, 23.652], [5.539, 0.544, 18.913], [9.313, 2.25, 14.886], [3.764, 8.314, 20.042], [8.93, 4.757, 21.698], [3.504, 6.012, 15.568], [8.939, 7.479, 21.89], [8.94, 0.757, 23.276], [5.439, 10.005, 21.693], [3.398, 5.857, 18.778], [3.561, 3.234, 20.025], [3.96, 9.751, 18.68], [8.237, 4.679, 18.58], [1.941, 6.005, 23.279], [0.183, 3.357, 17.536], [0.187, 10.291, 17.283], [8.929, 10.006, 21.692], [7.836, 10.054, 17.359], [7.188, 4.713, 23.66], [5.439, 4.757, 21.697], [5.442, 0.756, 23.278], [8.176, 2.264, 17.232], [5.33, 2.437, 19.541], [5.545, 3.599, 17.988], [3.69, 1.901, 23.704], [0.191, 3.342, 22.178], [9.034, 0.625, 16.067], [1.78, 3.999, 19.002], [1.938, 4.753, 21.696], [8.718, 4.702, 15.515], [3.692, 8.591, 22.175], [1.941, 2.226, 21.887], [5.441, 7.478, 21.893], [1.938, 10.002, 21.691], [0.037, 3.729, 15.578], [9.089, 2.93, 18.952], [0.188, 9.961, 23.644], [0.191, 7.153, 23.704], [0.32, 8.495, 20.049], [1.988, 8.66, 18.166], [0.191, 8.59, 22.174], [1.501, 2.699, 14.533], [7.19, 3.347, 22.181], [7.588, 10.395, 19.235], [7.192, 7.155, 23.707], [3.691, 3.342, 22.178], [0.296, 3.131, 20.06], [0.699, 10.292, 19.213], [0.192, 1.902, 23.703], [8.939, 6.007, 23.281], [5.443, 2.229, 21.892], [7.258, 2.467, 20.015], [7.258, 4.381, 16.822], [5.442, 6.006, 23.282], [8.941, 2.23, 21.89], [0.189, 4.711, 23.649], [2.755, 3.656, 17.272], [1.915, 9.65, 16.284], [9.464, 0.793, 19.354], [1.94, 7.476, 21.889], [7.74, 7.826, 15.105], [7.19, 8.596, 22.178], [0.844, 5.546, 15.076], [9.527, 0.005, 11.527], [9.152, 6.352, 19.843], [7.688, 3.545, 13.562], [3.291, 8.898, 12.404], [2.531, 0.586, 18.786], [10.21, 6.505, 12.633], [2.935, 0.554, 15.185], [8.955, 2.188, 11.667], [4.409, 4.508, 13.368], [4.816, 1.844, 15.299], [6.004, 3.814, 15.28], [9.47, 8.73, 13.097], [5.532, 7.688, 15.374], [5.592, 6.615, 19.81], [4.097, 9.246, 16.795]]}, "structure_after_r2SCAN": {"cell_angstrom": [10.5, 10.5, 29.0], "elements": "O Si O O O O O O O O O O O Si Si Si O O Si Si O O O O Si Si O Si Si O Si O Si O O O O Si O Si Si O O O Si O O O O O Si O O O O O O O Si O Si O Si O O Si Si Si Si O O O Hf O O Hf Hf O O O O O O O O O O O O Hf O O O Hf O Hf O O O O O O Hf O Hf O O Hf Hf Hf O O Hf O O O Hf Hf O O O O Hf O Hf Hf O Hf O Hf O Hf O O Hf Hf O O O Hf O O O Hf O La Na La O O La O O Na Na O O La Na O", "tags": "0110011100010000110011011111000110010011100000101001011000011110001100111112112222211121222111121121222111221121222211221121212211222112221112121111111111111111", "positions_angstrom": [[9.02, 7.674, 6.175], [1.942, 6.332, 14.727], [0.777, 6.823, 10.611], [6.569, 7.898, 8.785], [5.704, 0.952, 7.826], [3.357, 6.572, 10.777], [7.748, 5.746, 12.486], [2.628, 1.907, 9.391], [7.184, 9.766, 6.237], [5.627, 4.313, 5.609], [6.888, 3.154, 7.493], [0.852, 2.661, 11.05], [9.786, 10.264, 6.134], [10.114, 6.482, 6.513], [3.222, 9.884, 6.455], [6.782, 3.162, 5.865], [1.657, 7.883, 15.018], [2.173, 6.336, 13.076], [4.653, 4.762, 6.874], [9.652, 3.538, 6.149], [5.941, 6.317, 10.637], [0.408, 0.121, 14.779], [3.261, 10.345, 8.007], [5.569, 2.487, 9.917], [7.062, 6.937, 11.666], [2.047, 6.252, 9.865], [1.978, 9.958, 10.352], [1.651, 1.019, 14.189], [9.175, 4.836, 8.771], [6.327, 1.685, 5.375], [5.993, 0.391, 6.302], [7.776, 10.024, 10.51], [2.88, 10.16, 11.712], [0.166, 2.249, 6.008], [3.303, 5.57, 6.45], [9.977, 4.082, 12.846], [5.41, 5.811, 7.84], [2.508, 6.942, 6.867], [4.168, 0.574, 11.352], [4.749, 2.116, 11.294], [7.809, 8.746, 9.537], [2.224, 7.022, 8.459], [3.272, 8.268, 6.374], [9.987, 6.098, 8.105], [8.67, 9.215, 6.665], [1.891, 0.118, 5.834], [8.258, 7.547, 10.641], [4.352, 3.371, 7.711], [7.878, 10.155, 14.268], [10.084, 5.055, 5.702], [0.534, 0.724, 6.537], [9.707, 4.488, 10.257], [1.067, 7.062, 6.155], [1.821, 0.467, 12.644], [5.582, 2.421, 12.603], [8.748, 9.251, 8.287], [8.274, 3.358, 5.293], [9.363, 3.619, 7.732], [5.638, 2.512, 8.299], [3.463, 3.177, 11.396], [7.938, 8.556, 13.881], [4.705, 6.613, 13.147], [9.934, 3.358, 11.404], [4.597, 10.316, 5.735], [0.81, 0.624, 8.166], [6.348, 6.304, 9.04], [2.23, 3.153, 10.33], [3.454, 7.09, 12.295], [2.168, 0.381, 9.056], [7.698, 5.417, 9.035], [6.792, 8.202, 12.708], [2.049, 4.603, 9.644], [4.092, 4.539, 16.814], [7.095, 8.236, 19.584], [5.832, 5.799, 17.007], [1.802, 0.252, 22.899], [1.827, 6.766, 19.206], [0.624, 5.312, 18.744], [3.551, 6.651, 23.331], [3.551, 9.458, 23.272], [7.05, 9.46, 23.28], [7.053, 1.402, 23.33], [3.551, 4.209, 23.277], [5.334, 0.151, 18.641], [9.127, 1.998, 14.48], [3.629, 7.824, 19.684], [8.791, 4.256, 21.323], [3.304, 5.808, 15.425], [8.8, 6.977, 21.516], [8.8, 0.255, 22.902], [5.3, 9.504, 21.318], [3.186, 5.32, 18.466], [3.392, 2.726, 19.67], [3.779, 9.343, 18.421], [8.099, 4.354, 18.401], [1.802, 5.503, 22.904], [0.03, 2.988, 17.128], [-0.058, 9.826, 17.004], [8.79, 9.504, 21.318], [7.627, 9.872, 17.092], [7.049, 4.211, 23.285], [5.3, 4.255, 21.323], [5.302, 0.254, 22.903], [8.017, 2.059, 16.907], [5.195, 2.041, 19.235], [5.441, 3.174, 17.69], [3.551, 1.399, 23.33], [0.052, 2.84, 21.804], [8.903, 0.452, 15.899], [1.686, 3.598, 18.596], [1.799, 4.251, 21.321], [8.485, 4.461, 15.322], [3.553, 8.089, 21.801], [1.802, 1.725, 21.512], [5.301, 6.976, 21.518], [1.799, 9.5, 21.316], [-0.154, 3.532, 15.186], [8.988, 2.597, 18.669], [0.049, 9.459, 23.269], [0.052, 6.651, 23.33], [0.136, 8.035, 19.68], [1.854, 8.222, 17.836], [0.052, 8.088, 21.8], [1.452, 2.593, 14.266], [7.051, 2.845, 21.807], [7.404, 10.043, 18.988], [7.053, 6.653, 23.332], [3.552, 2.84, 21.803], [0.229, 2.669, 19.677], [0.481, 9.861, 18.919], [0.053, 1.4, 23.329], [8.8, 5.505, 22.907], [5.304, 1.727, 21.518], [7.145, 2.008, 19.665], [7.101, 4.151, 16.701], [5.302, 5.504, 22.908], [8.801, 1.728, 21.516], [0.05, 4.209, 23.275], [2.723, 3.17, 16.912], [1.781, 9.477, 16.102], [9.296, 0.437, 19.002], [1.801, 6.974, 21.514], [7.635, 7.613, 15.111], [7.051, 8.094, 21.804], [0.665, 5.412, 14.948], [9.264, 0.154, 12.081], [8.973, 6.232, 19.297], [7.44, 3.536, 13.37], [3.265, 8.727, 12.337], [2.276, 0.128, 18.266], [10.145, 6.41, 12.43], [2.872, 0.414, 15.068], [8.723, 2.309, 11.459], [4.007, 4.242, 13.413], [4.72, 1.604, 15.539], [5.602, 3.817, 15.202], [9.385, 8.474, 13.151], [5.409, 7.387, 15.295], [5.482, 6.216, 19.37], [4.0, 8.943, 16.547]]}, "run_times": ["melt and quench of 2 cells with the learned potential PET-MAD, 64 runs (160 atoms): 2,275 to 6,032 s each on 4 vCPUs (AMD EPYC, Intel Xeon).", "r²SCAN relaxation, 125 runs (160 atoms): 146 to 963 s each on 16 vCPUs (AMD EPYC, Intel Xeon).", "HSE06 single point, 4 runs (160 atoms): 442 to 851 s each on 16 vCPUs (AMD EPYC, Intel Xeon)."]}